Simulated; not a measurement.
{"defect": "a dangling bond on Si, backed by three Si (a model of the Pb1 centre)", "passivant": "Cl", "place": "0.7 Å into the Si from interface 2, Si(001) under SiO₂", "stack": "SiO₂ on Si(001)", "series": ["one dangling bond's passivants (at H136, a dangling bond on Si, backed by three Si (a model of the Pb1 centre)) in a stack of SiO₂ on Si(001), by the passivant", "Cl on the dangling bonds in a stack of SiO₂ on Si(001)"], "model": "The clean cell has 258 atoms and is 12.2 × 12.2 Å in the plane. It repeats 18 Å of Si and 12 Å of amorphous SiO₂, with no vacuum. In the plane the Si has r²SCAN's lattice constant (a = 5.444 Å). The film is one small, fully bonded network of about 2.3 g/cm³, which stands in for the glass. The channel's atoms with one, two and three bonds to O number 2, 6 and 2 at interface 1, and 4, 5 and 2 at interface 2. The cell is one of 48 networks that were annealed by switching bonds under a model of springs, with six H atoms on chosen sorts of site. The learned potential PET-MAD relaxed the lowest, and r²SCAN chose among eight for a low energy, a clean gap, a small field in the channel and a usual density. The cell was aged until 47 anneals and pushes with PET-MAD proposed nothing that r²SCAN put 0.01 eV lower. r²SCAN then relaxed its atoms and its period. A real interface has many local structures, and this is only one.", "method": "Plane-wave PAW DFT in our DFT code, with waves that fade out about a cutoff of 510 eV and end at 561, the one k-point (¼, ¼, ¼) and 0.01 eV of Gaussian smearing. The meta-GGA r²SCAN and the screened hybrid HSE06 each relaxed all the atoms, at a fixed lattice. The learned potential PET-MAD, which knows no charge, relaxed 12 starts of the bare defect and 40 with the passivant, and proposed their forms. Rough neutral single points, and then the relaxed states' orbitals, suggested which charges could be stable with the Fermi level between about -1.6 and 2.7 eV on HSE06's scale below. No charge past ±4 was tried, nor past ±2 in a cell that differs from the clean one only by an O atom or an added H. r²SCAN relaxed the likeliest forms, and any that were built by rule, with the charge +1, 0 or −1 when bare and 0 with the passivant. In each charge that the passivated one held, it also relaxed any new form among the lowest two that another learned potential found from those forms and 32 or more distortions. For the passivated defect that search had two rounds, whose starts and forms are counted together, repeats included. The second had more and other distortions, and handed up to twice as many forms to r²SCAN. HSE06 relaxed the lowest of them, and further starts. Each charge's lowest state was then solved again with a free spin and a search for lower electronic states. A charge counts only if it stays at the defect, and its periodic images are removed by this study's own solution of Komsa and Pasquarello's model for layered dielectrics. The single points are only of the charges that HSE06 holds. So small a cell can't show a shallow level. A layer's band edges are calculated apart, in the same functional on a k-mesh, and lined up by the potential at its inner atoms. They are the bulk material's, and lack a thin layer's confinement, though a monolayer's are those of the lone sheet. A crystal's have r²SCAN's shift from spin–orbit coupling, which nothing else has, and a glass's lie in the tails of its bands. No energy has vibrations or temperature.", "known_errors": "Against 10 measured activation energies of H₂'s reaction with dangling bonds and of the H's loss, with zero-point terms, HSE06 was 0.35 eV off on average (16% of their size). That missed our marks, but beat predicting no change between like cases. The others' mean misses were: HISS 0.36 eV (17%), r²SCAN 0.39 eV (18%). At the Si and Ge of a channel, its barriers counted from H₂ in the gas were on average 0.33 eV too low (21%), and its energies to free an H atom 0.48 eV too high (18%). Some of the measured barriers count from H₂ dissolved in the oxide, which could move that first error by 0.1 eV (6%) either way. Those are all in Si, SiGe, SiC or SiO₂, and no other material's, passivant's or step's energy was checked. r²SCAN's anharmonic X–H stretches were on average 2.6% from 12 measured ones, some of them on free surfaces. That failed our check, as it did no better between like cases than predicting no change. Against 10 measured levels of dangling bonds at Si and SiC under SiO₂, HSE06 was 0.58 eV off on average (28% of the gap). That failed our check, as it did no better between like cases than predicting no change. On Si its +1/0 levels were on average 0.31 eV too low (28%), and its 0/−1 levels 0.13 eV too high (12%). On SiC those of a C adatom over a second-layer C, which may not be the measured centre, were 2.01 eV too high (62%). Against 46 measured levels of main-group defects in bulk crystals, placed in the middle of such stacks' channels, HSE06 gave a value for 43, and was 0.13 eV off on average (7% of the gap). That missed our marks, but beat predicting no change between like cases. Against 24 measured levels of transition metals placed likewise, HSE06 was 0.18 eV off on average (13% of the gap). That passed our check. Against 9 measured levels in insulators, which are less surely assigned, HSE06 gave a value for 7, and was 0.54 eV off on average (8% of the insulator's calculated gap), mostly too low. That missed our marks, but beat predicting no change between like cases. Against 36 measured valence offsets at insulators, HSE06 was 0.73 eV off on average (36% of their size), mostly too low. That missed our marks, but beat predicting no change between like cases. HSE06's isotropic hyperfine couplings were a median of 22% from 9 measured ones. That missed our marks, but beat predicting no change between like cases. This stack's HSE06 barrier for holes from Si into amorphous SiO₂, as a mean over its interfaces, is 0.74 eV (17%) under the median of 4 laboratories' measurements. This stack's HSE06 barrier for electrons from the valence edge of Si into amorphous SiO₂, as a mean over its interfaces, is 0.49 eV (12%) under the median of 2 laboratories' measurements. A 4×4 k-mesh moved r²SCAN's formation energies of seven defects by up to 0.03 eV (about 1%) in a stack on Si that is 12 Å wide, and a Si vacancy's by 0.18 eV (about 5%) in one of 11 Å. The search for forms had one round unless the method says two, and it can miss a lower one, above all in a glass. After one round, a harder search put some charge over 0.1 eV lower in r²SCAN in 18 of 70 random defects, by 0.55 eV on average (19% of those formation energies) and up to 1.3. After two, a third round did so in 8 of 50 others, by 0.47 eV on average (23% of those formation energies) and up to 1.0. A state with fewer than two unpaired electrons had our DFT code's light search for lower electronic states, and its standard one lowered none of 180 such states. In 139 defects, VASP's r²SCAN levels on the same structures differed by 0.02 eV on average (0.8% of the first layer's HSE06 gap). In 73 cases drawn at random, a wider search from another seed found a passivated form over 0.1 eV lower in r²SCAN for 21, by up to 3.44 eV (74% of its binding energy). In 69 cases, VASP's r²SCAN binding energy on the same structures differed by 0.03 eV on average (0.5%).", "notes": ["The stack was built round an H atom at this site, so a larger passivant may have less room than one that was there as the insulator grew.", "In each charge the search preferred forms in which the passivant stays as a cap on that atom. One with other bonds can be lower.", "Bare: At a level outside the gap of Si, one of the two charges would in time give its carrier to those bands. It stays at the defect here, since this thin cell's gap is wider or its own atoms hold it.", "With the passivant: No other charge was run, as no form had an orbital at the defect that could take one in that range. This cell can't show a shallow level."], "conventions": "Edges, levels and orbitals count from each functional's own valence edge of Si, where that layer comes nearest to the bare defect. A built-in field makes that edge vary with depth, which moves any energy that changes the charge. A binding energy is what it takes to remove the passivant, and a reaction energy is negative where passivation gives energy off. An energy at an edge or at mid-gap has the Fermi level there in Si, and each defect in its lowest held charge. Atoms keep their numbers in the clean stack, added ones follow those, and z runs across the layers. Each near atom is at its periodic image nearest the defect, so a bond may cross the cell's edge. An IAO charge is an atom's charge in our DFT code's intrinsic atomic orbitals.", "band_edges_eV": {"HSE06": {"Si": {"valence": 0.0, "conduction": 1.13}, "amorphous SiO₂": {"valence": -3.86, "conduction": 3.61}}, "HISS": {"Si": {"valence": 0.0, "conduction": 1.41}, "amorphous SiO₂": {"valence": -4.38, "conduction": 4.17}}, "TASK": {"Si": {"valence": 0.0, "conduction": 1.0}, "amorphous SiO₂": {"valence": -3.65, "conduction": 4.84}}, "r²SCAN": {"Si": {"valence": 0.0, "conduction": 0.76}, "amorphous SiO₂": {"valence": -3.27, "conduction": 3.1}}, "G₀W₀ from HSE06, in the bulk crystal, on HSE06's scale, with no like correction to the defect's levels": {"known_error": "G₀W₀'s edges aren't shown to be better than the hybrids'. It has no vertex terms or vibrations, its gap of Si is 1.41 eV, or 26% over the 1.12 measured at room temperature, and a start from r²SCAN made seven crystals' gaps 6 to 15% narrower.", "Si": {"valence": -0.55, "conduction": 0.86}}}, "binding_energy_eV": {"against a free Cl atom": {"with both in charge 0": {"HSE06": 3.62, "HISS": 3.68, "r²SCAN": 3.75}, "at the valence edge": {"HSE06": 3.62, "HISS": 3.68, "r²SCAN": 3.75}, "at mid-gap": {"HSE06": 3.62, "HISS": 3.68, "r²SCAN": 3.75}, "at the conduction edge": {"HSE06": 3.44, "HISS": 3.56, "r²SCAN": 3.68}}}, "reaction_energy_at_mid-gap_eV": {"exchanging atoms with Cl₂ molecules": {"HSE06": -2.31, "HISS": -2.47, "r²SCAN": -2.46}, "from HCl, giving off 1/2 H₂": {"HSE06": -1.33, "HISS": -1.45, "r²SCAN": -1.49}}, "effect on the gap of Si": {"bare, it has a deep level in the gap; with the passivant, it is neutral across the gap": ["HSE06", "HISS", "r²SCAN"]}, "lowest_held_charges_as_the_Fermi_level_rises_through_that_gap": {"bare": {"HSE06": ["0", "−1"], "HISS": ["0", "−1"], "TASK": ["0", "−1"], "r²SCAN": ["0", "−1"]}, "passivated": {"HSE06": ["0"], "HISS": ["0"], "r²SCAN": ["0"]}}, "charge_transition_levels_eV": {"bare": {"+1/0": {"HSE06": -0.14, "HISS": -0.06, "TASK": -0.48, "r²SCAN": -0.38}, "0/−1": {"HSE06": 0.95, "HISS": 1.29, "TASK": 0.72, "r²SCAN": 0.69}}, "passivated": "No deep level was found."}, "agreement_of_the_functionals": {"spread_of_the_binding_energy_at_mid-gap": "0.13 eV, or 4% of HSE06's binding energy", "all_give_the_reaction_with_the_elements_one_sign": true, "all_give_one_effect_on_the_gap": true}, "bare_at_mid-gap_in_HSE06": [{"charge": "0", "net_spin_moment_mu_B": 1, "atoms": [{"atom": "Si7", "bonds_angstrom": {"Si17": 2.331, "Si16": 2.35, "Si8": 2.392}, "bond_angles_degrees": [109.7, 110.3, 111.4], "iao_charge": -0.12, "iao_charge_in_the_clean_stack": -0.01}], "largest_move_of_a_host_atom_angstrom": {"within 5 Å": 0.09, "beyond": 0.02}, "hirshfeld_spins": {"Si7": 0.6}, "hyperfine_couplings_MHz": [{"atom": "Si7", "isotope": "Si-29", "isotropic": -285.4, "principal_values": [-432.0, -212.8, -211.3]}, {"atom": "Si28", "isotope": "Si-29", "isotropic": -31.6, "principal_values": [-41.2, -27.4, -26.1]}, {"atom": "Si27", "isotope": "Si-29", "isotropic": -30.4, "principal_values": [-37.9, -27.7, -25.6]}, {"atom": "Si8", "isotope": "Si-29", "isotropic": -6.8, "principal_values": [-12.5, -4.9, -3.1]}], "localised_orbitals": [{"eV": -0.35, "spin": "up", "filling": 1.0, "share_on_the_near_atoms": 0.53, "largest_shares": {"Si7": 0.28, "Si28": 0.04, "Si17": 0.04}}, {"eV": 1.27, "spin": "down", "filling": 0.0, "share_on_the_near_atoms": 0.68, "largest_shares": {"Si7": 0.39}}], "included_correction_for_periodic_images_eV": 0.0}], "passivated_in_HSE06": [{"charge": "0", "net_spin_moment_mu_B": 0, "atoms": [{"atom": "Cl259", "bonds_angstrom": {"Si7": 2.06}, "iao_charge": -0.27}, {"atom": "Si7", "bonds_angstrom": {"Cl259": 2.06, "Si17": 2.323, "Si16": 2.357, "Si8": 2.407}, "bond_angles_degrees": [98.4, 110.3, 111.1, 111.7, 111.9, 113.0], "iao_charge": 0.21, "iao_charge_in_the_clean_stack": -0.01}], "new_bonds_angstrom": {"Si7–Cl259": 2.06}, "largest_move_of_a_host_atom_angstrom": {"within 5 Å": 0.18, "beyond": 0.1}, "included_correction_for_periodic_images_eV": 0.0, "near_atoms_angstrom": {"Cl259": [-0.65, -0.01, -0.8], "Si7": [0.65, 0.01, 0.8], "Si17": [-0.36, 1.68, 2.05], "Si16": [0.7, -2.04, 1.96], "Si8": [2.88, 0.64, 0.13], "O191": [1.29, 0.01, -3.1], "O205": [1.12, 2.48, -2.12], "O209": [1.96, -2.25, -1.81], "O235": [3.09, 0.94, -1.44], "Si160": [2.1, 1.34, -2.66], "O204": [-3.3, -1.46, -1.06], "O215": [-1.45, -1.87, -3.01], "O257": [-2.66, 2.91, 0.25], "O135": [3.94, -0.5, 0.51], "O134": [3.38, 1.9, 1.0], "Si143": [-2.93, -1.33, -2.63], "O240": [-2.9, 0.2, -3.13], "Si28": [1.35, 2.28, 3.5], "Si27": [2.54, -1.52, 3.35]}}], "binding_energy_in_a_second_code_eV": {"about": "r²SCAN single points on the same structures, against a free Cl atom, with both cells in charge 0 and no correction for their images.", "VASP 6.6.1": 3.74, "our DFT code": 3.75}, "run_times": ["r²SCAN relaxation in our DFT code, 11 runs (257 to 258 atoms): 66 to 204 s each on 16 vCPUs (AMD EPYC, Intel Xeon 6975P-C).", "search of the defect's forms with the learned potential PET-MAD, 3 runs (257 to 258 atoms): 186 to 466 s each on 16 vCPUs (AMD EPYC).", "r²SCAN single point with a search for lower states in our DFT code, 5 runs (257 to 258 atoms): 102 to 507 s each on 16 vCPUs (AMD EPYC, Intel Xeon).", "r²SCAN rough single points on the proposed forms in our DFT code, 3 runs (257 to 258 atoms): 18 to 91 s each on 16 vCPUs (AMD EPYC, Intel Xeon).", "HSE06 relaxation in our DFT code, 2 runs (258 atoms): 15 to 20 s each on one H100.", "HSE06 single point with a search for lower states in our DFT code, 3 runs (257 to 258 atoms): 33 to 40 s each on one H200.", "HSE06 relaxation in our DFT code, 3 runs (257 atoms): 246 to 451 s each on 16 vCPUs (AMD EPYC).", "HSE06 single point with a search for lower states in our DFT code, 2 runs (257 to 258 atoms): 34 to 35 s each on one H100.", "HISS single point with a search for lower states in our DFT code, 3 runs (257 to 258 atoms): 57 to 60 s each on one H200.", "HISS single point with a search for lower states in our DFT code, 2 runs (257 to 258 atoms): 50 to 69 s each on one H100.", "TASK single point with a search for lower states in our DFT code, 4 runs (257 to 258 atoms): 103 to 197 s each on 16 vCPUs (AMD EPYC).", "relaxations with a learned potential, and not DFT, 2 runs (258 atoms): 7 to 8 s each on one shared H100."]}